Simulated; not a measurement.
{"formula": "Pd9Au2Sn", "space_group": "P4/mmm", "property": "relaxed structure and formation energy", "method": {"name": "r²SCAN", "program": "dft", "known_error": "On alloys and other crystals with few anions or none in our tests, it missed measured formation enthalpies by 0.05 eV per atom and volumes by 1.5% on average. Its competing phases and elements may have used any of our builds. Put on one zero, their energies agreed within 0.13 meV per atom in nine of ten, but about one magnetic run in fifty ended in another state."}, "notes": ["A learned potential took the relaxation's first steps, and DFT finished it. No distortion of lower symmetry was looked for, except any that an order of spins or orbitals brings, so the crystal may be unstable against one.", "The values with spin–orbit coupling rest on a further run, with no atom moved. All the others leave it out.", "The hull is built from a list of measured and predicted phases of these elements, in the same method. Most of those were relaxed by a learned potential and then loosely by DFT, which in a few left the potential's cell as it was.", "In our tests the cohesive energies of 22 transition metals missed by 0.4 eV per atom on average, and a compound carries its elements' errors in proportion.", "The states at the Fermi level are averaged over about 0.1 eV.", "A label such as Pd1 counts that element's sites, in the structure's order.", "The formation energy is relative to fcc Pd (ferromagnetic in r²SCAN, unlike the real metal; the moments lower that metal by about 10 meV per Pd atom), fcc Au and grey Sn.", "Our list of phases has no other structure of this formula, so none was compared.", "r²SCAN puts grey tin, the reference for Sn, about 0.1 eV per atom too far below white tin, the metal (against the real difference in Mehl et al., arXiv:2010.07168). So a metal's formation energy can be about 0.1 eV too high for each Sn atom, as our fit to measured intermetallics also finds, with a wide scatter. That changes its energy above the hull only where elemental Sn is a competing phase."], "values": {"formation_energy_eV_per_atom": -0.211, "energy_above_hull_meV_per_atom": 14, "cohesive_energy_eV_per_atom": 4.13, "band_gap_eV": 0.0, "states_at_fermi_level_per_eV_per_atom": 0.8, "unenhanced_sommerfeld_coefficient_mJ_per_K2_per_mol_of_atoms": 1.89, "density_g_per_cm3": 12.99, "volume_Å3_per_atom": 15.67, "magnetic_order": "none", "formation_energy_with_spin_orbit_eV_per_atom": -0.215, "band_gap_with_spin_orbit_eV": 0.0, "states_at_fermi_level_with_spin_orbit_per_eV_per_atom": 0.79, "dimensions_of_bonding": 3, "is_polar": false, "nearest_neighbours_Å": {"Pd–Pd": 2.78, "Pd–Sn": 2.78, "Pd–Au": 2.79}, "neighbours": {"Pd1": "8 Pd at 2.78 Å and 4 Sn at 2.84 Å [cuboctahedron]", "Pd2": "4 Au at 2.79 Å and 8 Pd (4 at 2.80 and 4 at 2.84 Å) [cuboctahedron]", "Pd3": "8 Pd (4 at 2.80 and 4 at 2.81 Å) and 4 Au at 2.84 Å [cuboctahedron]", "Pd4": "8 Pd (2 at 2.78, 2 at 2.81 and 4 at 2.84 Å), 2 Sn at 2.78 Å and 2 Au at 2.81 Å [cuboctahedron]", "Au": "12 Pd (4 at 2.79, 4 at 2.81 and 4 at 2.84 Å) [cuboctahedron]", "Sn": "12 Pd (8 at 2.78 and 4 at 2.84 Å) [cuboctahedron]"}, "shortest_distances_of_other_pairs_Å": {"Au–Au": 3.88, "Au–Sn": 3.91}, "lowest_mixture_of_other_formulas": [{"formula": "Pd8Au2Sn", "space_group": "C2/m", "share_of_atoms": 0.917, "formation_energy_eV_per_atom": -0.246, "structure_is_by_analogy": true}, {"formula": "Pd", "share_of_atoms": 0.083}], "energy_above_that_mixture_meV_per_atom": 14}, "structure": {"cell": {"a": 4.01, "c": 11.696}, "sites": [["Pd", "1a", 0, 0, 0], ["Pd", "2e", 0, 0.5, 0.5], ["Pd", "2g", 0, 0, 0.333], ["Pd", "4i", 0, 0.5, 0.1652], ["Au", "2h", 0.5, 0.5, 0.334], ["Sn", "1c", 0.5, 0.5, 0]], "relaxed_in": "r²SCAN", "before_relaxation": {"source": "a calculated one from the Alexandria database", "space_group": "P4/mmm", "cell": {"a": 4.037, "c": 11.895}, "sites": [["Pd", "1a", 0, 0, 0], ["Pd", "2e", 0, 0.5, 0.5], ["Pd", "2g", 0, 0, 0.3331], ["Pd", "4i", 0, 0.5, 0.1656], ["Au", "2h", 0.5, 0.5, 0.3342], ["Sn", "1c", 0.5, 0.5, 0]]}}, "notes_on_the_results": {"notes": ["The relaxed crystal is itself among the listed phases, one from Alexandria.", "No lower state came from starting with parallel or opposed spins."]}, "run_times": {"relaxation_and_ground_state": ["The learned potential PET-MAD, first guess at the structure, which DFT may not use (12 atoms): 12 s on 4 vCPUs (AMD EPYC).", "r²SCAN single point, 9 runs (12 atoms): from 9 s (196 k-points, light settings) to 45 s (50 k-points, spin-polarised) on 4 vCPUs, summing to 3.6 min.", "r²SCAN single point, 4 runs (spin-polarised, light settings): from 14 s (12 atoms, 243 k-points) to 26 s (24 atoms, 100 k-points) on 16 vCPUs (AMD EPYC), summing to 76 s.", "r²SCAN relaxation (12 atoms, 196 k-points, 6 steps): 12 s on 16 vCPUs (AMD EPYC).", "r²SCAN single point with band energies (12 atoms, 256 k-points, bands at 115 k-points): 12 s on 16 vCPUs (AMD EPYC).", "r²SCAN single point with density of states (12 atoms, 147 k-points, 1,176-point k-mesh for the density of states): 10 s on 16 vCPUs (AMD EPYC).", "r²SCAN+SOC single point with density of states (12 atoms, 147 k-points, 1,176-point k-mesh for the density of states): 33 s on 16 vCPUs (AMD EPYC).", "Together these used 53 vCPU-minutes."]}}